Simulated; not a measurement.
{"formula": "Fe8Zn", "space_group": "I4/mmm", "property": "magnetic ground state among collinear orders", "method": {"name": "r²SCAN", "program": "dft", "known_error": "On metals of V to Ni other than oxides and halides in our tests, it told rightly whether a magnet has a net moment or is an antiferromagnet in 82 of 96, made strong magnets' net moments 14% too large on average, and gave moments to 13 of 22 that have no magnetic order. Its competing phases and elements may have used any of our builds. Put on one zero, their energies agreed within 0.13 meV per atom in nine of ten, but about one magnetic run in fifty ended in another state."}, "notes": ["The moments are spins alone, and a site's is that within a sphere whose radius is about 0.4 of its atom's shortest bond.", "A label such as Fe1 counts that element's sites, in the structure's order.", "Moments that are too large can reverse the polarisation's sign, as they do in iron.", "r²SCAN puts the magnetic metals Cr, Fe and Co too low in energy beside many of their compounds, so one that has been made can seem unstable, most of all where that element is among its competing phases.", "In our tests r²SCAN made most magnetic metals' net moments too large, a few by over half. A weak moment can be several times too large, and even a large one may not be real."], "caution": "Some of these results are doubtful; see the notes after them.", "values": {"magnetic_order": "ferromagnetic", "kind_of_order_is_decided_in_this_method": true, "net_moment_μB_per_formula_unit": 21.07, "magnetisation_T": 2.29, "site_moments_μB": {"Fe1": 2.81, "Fe2": 2.77, "Zn": -0.1}, "spin_polarisation_at_fermi_level_percent": -50, "list_of_orders": [{"order": "parallel spins", "energy_meV_per_magnetic_atom": 0}, {"order": "spins opposed in 1/4 of the Fe1–Fe1 pairs at 2.45 Å, 1/4 of the Fe2–Fe2 pairs at 2.49 Å and half of the Fe1–Fe2 pairs at 2.83 Å", "energy_meV_per_magnetic_atom": 161}, {"order": "spins opposed in all of the Fe1–Fe1 pairs at 2.45 Å, none of the Fe2–Fe2 pairs at 2.49 Å and half of the Fe1–Fe2 pairs at 2.83 Å", "energy_meV_per_magnetic_atom": 238}]}, "structure": {"cell": {"a": 8.53, "c": 2.95}, "sites": [["Fe", "8h", 0.3312, 0.3312, 0], ["Fe", "8i", 0.3338, 0, 0], ["Zn", "2a", 0, 0, 0]], "relaxed_in": "r²SCAN", "starting_structure": "a calculated one from the Alexandria database"}, "ground_state": {"method": "r²SCAN", "program": "dft", "energy_above_hull_meV_per_atom": 14}, "notes_on_the_results": {"notes": ["By their coarse meshes of k-points, the list's energies can be several meV off.", "The polarisation is averaged over about 0.1 eV, and is negative since it favours the minority spin.", "This is the lowest state found from 11 collinear starts. The list's distances and energies, per Fe, are from rougher runs with fewer k-points, on the structure relaxed from parallel spins. With the two compared states relaxed and with the full k-points, the best other state of short period (spins opposed in all of the Fe1–Fe1 pairs at 2.45 Å, none of Fe2–Fe2 at 2.49 Å and half of Fe1–Fe2 at 2.83 Å) lies 232 meV per Fe higher. An order that turns over less often, as with two layers up and two down, or unevenly, as with one spin in four, lies closer to parallel spins, at +145 meV per Fe with the full k-points, but isn't counted as the best other state. The list leaves out further states, from +243 up."]}}